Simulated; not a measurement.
{"formula": "NbSbO4", "space_group": "Pna2_1", "property": "point defect", "of": {"defect": "Nb vacancy"}, "method": {"name": "HSE06 supercell at one k-point, with the atoms held where r²SCAN left them after a search in PBEsol, and corrected for its size", "program": "VASP 6.6.1, with our DFT code for the band gap and the permittivities, and pydefect 0.10.1 for the correction"}, "notes": ["Charges from +3 to −5 were calculated, in a supercell of 96 atoms whose images lie 11.1 Å apart. There, at one mean-value k-point, away from Γ, VASP relaxed 66 defect structures with PBEsol, and then, with r²SCAN, the best at each charge that the defect held. A relaxation stops, often at its first step in the second functional, once it is predicted to gain under 4 meV more in the first or 8 meV in the second, and that gain is counted. One that runs out of steps may have up to 50 meV left. The size correction (after Kumagai and Oba) uses a static permittivity of 28 to 127 by axis.", "Each charge's spin was chosen at a k-point that splits degenerate levels, and in PBEsol unless another came close there, so a higher one may be the true one. Only the nearest neighbours are listed, so longer bonds may be left out.", "In such a compound of Nb, HSE06's gap may be too wide as well as too narrow, and the levels' depths err with it.", "The remaining notes are on the crystal's structure and ground state.", "The gap in r²SCAN is typically 20 to 30% too narrow, by our tests."], "caution": "Some of these results are doubtful; see the notes after them.", "structure": {"cell": {"a": 5.567, "b": 4.93, "c": 11.915}, "sites": [["Nb", "4a", 0.1066, 0.014, 0], ["Sb", "4a", 0.0405, 0.4521, 0.253], ["O", "4a", 0.0768, 0.7025, 0.4361], ["O", "4a", 0.138, 0.2188, 0.5373], ["O", "4a", 0.1474, 0.8343, 0.8359], ["O", "4a", 0.1729, 0.1667, 0.1462]], "relaxed_in": "r²SCAN", "starting_structure": "a measured one from the Crystallography Open Database"}, "values": {"host_band_gap_eV": 3.73, "stable_charges": null, "transition_levels": [{"charges": "+3/-1", "above_valence_band_eV": null, "below_conduction_band_eV": null}, {"charges": "-1/-3", "above_valence_band_eV": 1.26, "below_conduction_band_eV": 2.47}, {"charges": "-3/-5", "above_valence_band_eV": null, "below_conduction_band_eV": null}]}, "ground_state": {"method": "r²SCAN", "program": "our DFT code", "energy_above_hull_meV_per_atom": 0, "magnetic_order": "none"}, "notes_on_the_results": {"notes": ["VASP then ran HSE06 on ten of the defect's structures and on the perfect cell, with the atoms held. Those are the states that were stable in r²SCAN or might become so, and the hybrid hasn't tested any other charge. The valence-band top is the perfect cell's highest level, moved by r²SCAN's step from its k-point to the true top, and the gap of 3.7 eV is HSE06's by our DFT code. These values leave out spin–orbit coupling, which narrows the ground state's gap by 0.02 eV.", "A hybrid can put a charge's structures and spins in another order than r²SCAN does, and tends to favour bonds between anions. So any other one that r²SCAN had relaxed was to be repeated too, if by r²SCAN's differences of energy it would come within 0.2 eV of being stable in HSE06, or within 0.8 eV where it has more such bonds than r²SCAN's choice. That added two runs, at a charge of +3 and −1. For the charge of +3, a state with one more such bond lies 0.07 eV below the first one that HSE06 ran, and takes its place. r²SCAN had put it 0.06 eV above its own choice.", "The level (−1/−3) lies 1.26 eV above the valence-band top and 2.47 eV below the conduction-band bottom. It takes more than one electron at once (negative U), and there the charge −2 lies 0.33 eV higher.", "At a charge of −5, its 6 nearest O (at first 1.84 to 2.16 Å away) move by up to 0.3 Å outwards. At a charge of −3, one O atom nearby moves 1.6 Å away from the site, and then has 1 Sb at 1.96 Å and 1 Nb at 2.01 Å. At a charge of −1, with two unpaired electrons and 94% of the atoms' spin on two O, one O atom nearby moves 1.6 Å towards the site, and then has 1 O at 1.23 Å. At a charge of +3, one O atom nearby moves 1.9 Å, and then has 2 Sb at 1.85 to 2.26 Å, while 2 other O atoms move 1.3 to 1.8 Å, and 3 atoms have between them formed 2 O–O bonds of 1.42 to 1.45 Å.", "At a charge of +2, HSE06 leaves a force of 1.7 eV/Å, net of any in the perfect cell, on an atom of a localised state that misses being stable by 0.27 eV, so that state might gain up to some tenths of an eV by relaxing.", "At a charge of −1 at least one starting structure didn't settle, or rearranged the whole cell, and is left out. At a charge of −3 or above, the vacancy's holes can bond the anions around it in many ways. So further starting structures brought those anions together, or moved one towards the empty site. The most promising new structures, if any, were also relaxed in r²SCAN, and count where it finds them clearly lower. A still lower one isn't ruled out. At a charge of −5 the correction for the cell's size is 1.4 eV. It takes the charge as a point, and hasn't been tested here at so high a charge, so what rests on that state is less sure than usual.", "The study in r²SCAN has these doubts, which the hybrid hasn't tested. With the Fermi level at the conduction-band bottom, Sb on Nb's site and a distant vacancy of Sb together cost 0.8 eV less, so there this vacancy may turn into such a pair.", "Separate calculations, on this crystal or similar ones, suggest that, at a charge of +2, +1, 0, −1, −2, −3, −4 or −5, the vacancy may have a lower structure than this search found, in which an atom of another element has left its own site for the empty one. So the values that this is estimated to change most aren't given, and others may be off by some tenths of an eV. The other values and notes are for the structures that were found, which may persist behind a barrier that wasn't calculated."], "on_the_method": {"known_error": "This sort of defect wasn't checked systematically, but donors' levels deeper than 0.1 eV were 0.3 eV from measured ones on average, and anion vacancies' 0.5 eV."}}, "run_times": {"this_property": ["Our DFT code, r²SCAN single point (24 atoms, 24 k-points): 15 s on 4 vCPUs (AMD EPYC).", "Our DFT code, HSE06 single point (24 atoms, 24 k-points): 84 s on 16 vCPUs (AMD EPYC).", "Our DFT code, HSE06 single point with band energies (24 atoms, 24 k-points, bands at 1 k-point): 95 s on 16 vCPUs (AMD EPYC).", "Our DFT code, r²SCAN single point with band energies (24 atoms, 64 k-points, bands at 4 k-points): 27 s on 4 vCPUs (AMD EPYC).", "Our DFT code, r²SCAN DFPT Γ-point phonons, permittivity and Born charges with their ground state (24 atoms, 24 k-points, further k-points of its own for the field's response): 3.2 min on 16 vCPUs (Intel Xeon).", "Our DFT code, r²SCAN DFPT Γ-point phonons with their ground state (24 atoms, 120 k-points): 7.3 min on 16 vCPUs (Intel Xeon).", "pydefect, finite-size charge corrections, 97 runs: 2 to 9 s each on 4 vCPUs, summing to 5.0 min.", "Its runs, timed or not, include those on the perfect crystal, and the semilocal search for the defect's structures."]}}